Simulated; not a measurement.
{"formula": "Hg2CdO2(SeO4)", "space_group": "P-1", "property": "effective masses", "method": {"name": "r²SCAN without spin–orbit coupling or phonons, as the bare bands' conductivity masses, averaged over each edge's carriers at 300 K", "program": "The DFT code and BoltzTraP2 26.3.1"}, "notes": ["A carrier's mass is the harmonic mean over directions.", "The distance to the next band is the least at one k-point, among the states within 0.1 eV of the edge.", "Coordinates of k are in the reciprocal axes of the conventional cell.", "The remaining notes are on the crystal's structure and ground state.", "The gap of an oxide of Zn, Cd, In or tetravalent Sn in r²SCAN is often half the real one."], "caution": "Some of these results are doubtful; see the notes after them.", "structure": {"cell": {"a": 6.917, "b": 7.197, "c": 7.535, "alpha": 74.8, "beta": 68.01, "gamma": 64.23}, "sites": [["Hg", "2i", 0.1555, 0.3569, 0.2951], ["Hg", "2i", 0.3421, 0.6407, 0.7048], ["Cd", "2i", 0.3336, 0.1364, 0.7119], ["Se", "2i", 0.2026, 0.8683, 0.185], ["O", "2i", 0.0595, 0.0735, 0.6707], ["O", "2i", 0.1505, 0.4784, 0.7403], ["O", "2i", 0.2249, 0.081, 0.0437], ["O", "2i", 0.2746, 0.6776, 0.0651], ["O", "2i", 0.3644, 0.793, 0.3261], ["O", "2i", 0.4493, 0.1989, 0.3628]], "relaxed_in": "r²SCAN", "starting_structure": "a measured one from the Crystallography Open Database"}, "values": {"electron_mass_mₑ": 0.41, "electron_masses_by_direction_mₑ": {"at 7° from a": 0.29, "at 20° from [01−1]": 0.43, "at 18° from [1−1−1]": 0.63}, "electron_density_of_states_mass_mₑ": 0.43, "effective_density_of_conduction_states_at_300_K_per_cm3": 7e+18, "conduction_bottom_at": "Γ", "distance_to_the_next_conduction_band_eV": 2.21, "hole_mass_mₑ": 2.4, "hole_masses_by_direction_mₑ": {"at 15° from a": 1.5, "at 12° from b": 2.2, "at 7° from the normal to the ab plane": 8.0}, "hole_density_of_states_mass_mₑ": 2.9, "effective_density_of_valence_states_at_300_K_per_cm3": 1.2e+20, "valence_top_at": "zone-boundary point k = (0, 0, 0.5)", "distance_to_the_next_valence_band_eV": 0.28}, "ground_state": {"method": "r²SCAN", "program": "dft", "energy_above_hull_meV_per_atom": 0, "magnetic_order": "none"}, "notes_on_the_results": {"notes": ["The gap of these bands, 1.56 eV, is well under HSE06's with spin–orbit coupling, 2.69, so a light band's mass is probably too light."], "on_the_method": {"known_error": "These bands' gap is far from HSE06's, which our tests don't cover, and a light band's mass can then be off by a factor of two or more."}}, "run_times": {"this_property": ["r²SCAN single point with band energies, 5 runs (20 atoms, 36 k-points): from 19 s (bands at 92 k-points) to 34 s (bands at 296 k-points) on 16 vCPUs (AMD EPYC), summing to 2.2 min.", "BoltzTraP2, band interpolation and Boltzmann transport (20 atoms, 3 bands, 570 irreducible k-points): 8 s on 4 vCPUs (AMD EPYC).", "Together these used 35 vCPU-minutes."]}}